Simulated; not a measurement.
{"formula": "YbIrGe", "space_group": "Pnma", "property": "Bader charges", "method": {"name": "r²SCAN, with Bader's analysis of the density", "program": "our DFT code", "known_error": "In our tests on over 100 crystals, our DFT code's and VASP's mean charges of an element differed by 0.01 e in the median, and by about 0.3 e at most, in perchlorates, where our DFT code's match a calculation with all the electrons."}, "notes": ["A Bader charge is not an oxidation state: in a salt it's usually smaller, and in an alloy it also counts how the atoms share the space.", "Our own script averages the atoms' charges, and gives any maximum of the density on a bond between two like atoms of a non-metal or metalloid to those atoms.", "Electrons between the atoms, as in an electride, count as an atom's unless the density has a maximum there.", "The values leave out spin–orbit coupling.", "The remaining notes are on the crystal's structure and ground state.", "r²SCAN binds trivalent Yb too weakly, by about 0.6 eV for each Yb atom beyond its usual error, and divalent YbCl₂ by 0.4, in our tests against measurement. It also puts Yb's filled 4f levels too high, which narrows the gap of a compound of divalent Yb or closes it."], "caution": "The crystal's structure or ground state is in some doubt; see the notes after the results.", "values": {"mean_charges_e": {"Yb": 1.47, "Ir": -1.35, "Ge": -0.12}, "mean_basin_volumes_Å3": {"Yb": 14.8, "Ir": 23.5, "Ge": 16.7}}, "structure": {"cell": {"a": 6.958, "b": 4.288, "c": 7.381}, "sites": [["Yb", "4c", 0.0028, 0.25, 0.1857], ["Ir", "4c", 0.158, 0.25, 0.5643], ["Ge", "4c", 0.2973, 0.25, 0.8881]], "relaxed_in": "r²SCAN", "starting_structure": "a measured one from the Crystallography Open Database"}, "ground_state": {"method": "r²SCAN", "program": "our DFT code", "energy_above_hull_meV_per_atom": 0, "magnetic_order": "antiferromagnetic", "kind_of_order_is_decided_in_this_method": false}, "notes_on_the_results": {"notes": ["The remaining notes are on the crystal's structure and ground state.", "The magnetic order is undecided, since the lowest states are too close to rank with confidence. DFT often gives a metal weak moments that the real one lacks, so this one's may not be real.", "Spin–orbit coupling takes the ground state's density of states at the Fermi level from 1.57 to 2.09 per eV per atom. So large a change may come from a sharp peak, and is then unreliable.", "Spin–orbit coupling takes the ground state's largest spin moment from 0.38 to 0.26 μB."]}, "run_times": {"this_property": ["Our DFT code, r²SCAN single point with Bader charges (12 atoms, 400 k-points, spin-polarised): 9.6 min on 32 vCPUs (AMD EPYC)."]}}